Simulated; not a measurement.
{"formula": "VB2O4", "space_group": "C2/c", "property": "phonon spectrum", "method": {"name": "harmonic phonons by finite displacements in r²SCAN+U", "program": "The DFT code for the forces and phonopy 4.13 for the interpolation, with our own scripts for the force constants and sums", "known_error": "In our tests of r²SCAN on magnetic insulators, mostly with a U, the highest optical frequency at Γ, without any longitudinal shift, was typically 1% from the measured one and at worst 35% (17 crystals), and the entropy, which lacks the spins' part, up to 22% too low (4)."}, "notes": ["The force constants are from frozen waves at 6 distinct wavevectors, on a superlattice that is at least 8 Å across.", "The LO–TO splitting is from Born charges and ε∞ found by perturbation theory with PBEsol+U, on the crystal as relaxed in PBEsol+U, with a U of 2.4 eV on V, so the longitudinal modes and the highest frequency are less sure than the rest.", "The optical frequencies at Γ are without the shift of the longitudinal modes.", "On a superlattice under 10 Å across the displacements may be off by 5% or more, since it has few of the long waves on which they rest.", "The sums over the modes are given whether or not the crystal survives to each temperature, and leave out anharmonicity, thermal expansion and the spins' part.", "An instability between the calculated wavevectors could be missed, as could a weak one to a uniform strain.", "The Debye temperature is that of a Debye spectrum with the same mean frequency, and can lie far from the usual one, which rests on the sound waves.", "The dispersion's lines are in the reciprocal axes of the conventional cell, and run from Γ up to the wave that doubles the primitive cell. A point with * is interpolated, which is least sure for the lowest branches, and can make a real mode imaginary. At ζ = 0 the longitudinal modes have their shift for that direction. On a superlattice under 10 Å across, a low mode with * can be off by half or more, as one was in our test of HfVGe.", "Wavevectors q are in the reciprocal axes of the conventional cell.", "The remaining notes are on the crystal's structure and ground state.", "In our tests on oxides, the gap in r²SCAN with a U missed measured ones by 0.5 eV on average, and was about as often too wide as too narrow.", "r²SCAN+U can choose the wrong magnetic order, or give one to a crystal that really has none."], "structure": {"cell": {"a": 9.576, "b": 5.574, "c": 4.443, "beta": 108.67}, "sites": [["V", "4e", 0, 0.1413, 0.25], ["B", "8f", 0.1864, 0.3928, 0.8752], ["O", "8f", 0.1389, 0.4128, 0.5334], ["O", "8f", 0.1481, 0.1508, 0.9797]], "relaxed_in": "r²SCAN+U (U = 1 eV on V)", "starting_structure": "a calculated one from the Open Quantum Materials Database"}, "values": {"has_imaginary_modes": false, "highest_frequency_cm-1": 1216, "optical_frequencies_at_gamma_cm-1": [243, 246, 285, 294, 298, 308, 333, 375, 382, 408, 418, 424, 458, 462, 487, 516, 573, 602, 602, 630, 650, 653, 712, 715, 743, 775, 808, 863, 874, 925, 930, 967, 977, 985, 1007, 1088, 1101, 1107, 1130], "highest_longitudinal_frequency_at_gamma_cm-1": 1200, "frequencies_at_zone_boundary_cm-1": {"q = (1/2, 1/2, 0)": [162, 178, 193, 205, 244, 263, 265, 270, 292, 320, 346, 371, 372, 391, 468, 478, 510, 523, 565, 573, 596, 605, 614, 616, 627, 635, 769, 770, 829, 837, 846, 847, 938, 949, 961, 981, 1006, 1025, 1088, 1110, 1121, 1216], "q = (1, 0, 1/2)": [186, 186, 228, 228, 275, 275, 286, 286, 332, 332, 371, 371, 412, 412, 456, 456, 498, 498, 577, 577, 589, 589, 614, 614, 662, 662, 718, 718, 756, 756, 847, 847, 899, 899, 954, 954, 1084, 1084, 1134, 1134, 1180, 1180], "q = (1, 0, 0)": [190, 193, 199, 220, 237, 261, 265, 279, 292, 310, 341, 388, 403, 419, 429, 469, 471, 515, 530, 563, 586, 614, 623, 660, 667, 701, 710, 746, 755, 814, 869, 877, 907, 970, 975, 978, 1010, 1072, 1078, 1113, 1141, 1149], "q = (1/2, 1/2, 1/2)": [195, 221, 222, 244, 254, 271, 279, 286, 292, 298, 349, 358, 448, 458, 460, 464, 500, 520, 520, 527, 606, 616, 641, 647, 658, 662, 694, 700, 753, 765, 845, 849, 866, 881, 959, 991, 1080, 1082, 1126, 1154, 1157, 1197], "q = (0, 0, 1/2)": [200, 200, 216, 216, 264, 264, 289, 289, 338, 338, 345, 345, 403, 403, 456, 456, 496, 496, 579, 579, 596, 596, 612, 612, 657, 657, 721, 721, 764, 764, 849, 849, 895, 895, 950, 950, 1080, 1080, 1135, 1135, 1194, 1194]}, "dispersion_cm-1": {"(ζ, 0, 0)": {"ζ = 0": [0, 0, 0, 243, 246, 285, 294, 298, 309, 356, 375, 382, 411, 418, 424, 458, 462, 516, 517, 573, 602, 602, 630, 650, 653, 712, 715, 746, 775, 808, 863, 874, 925, 959, 977, 985, 1006, 1088, 1101, 1107, 1128, 1130], "ζ = 1/2*": [102, 111, 160, 242, 252, 264, 276, 282, 289, 348, 361, 396, 408, 416, 423, 464, 467, 512, 522, 569, 595, 608, 627, 655, 660, 707, 713, 746, 765, 812, 866, 876, 917, 966, 976, 978, 1008, 1083, 1087, 1109, 1137, 1139], "ζ = 1": [190, 193, 199, 220, 237, 261, 265, 279, 292, 310, 341, 388, 403, 419, 429, 469, 471, 515, 530, 563, 586, 614, 623, 660, 667, 701, 710, 746, 755, 814, 869, 877, 907, 970, 975, 978, 1010, 1072, 1078, 1113, 1141, 1149]}, "(0, ζ, 0)": {"ζ = 0": [0, 0, 0, 243, 246, 285, 294, 308, 310, 333, 375, 387, 408, 418, 434, 458, 462, 487, 516, 573, 602, 602, 630, 650, 653, 715, 715, 743, 808, 830, 863, 874, 930, 935, 967, 977, 1007, 1061, 1088, 1101, 1130, 1200], "ζ = 1/2*": [156, 182, 194, 214, 240, 253, 269, 282, 284, 320, 355, 359, 367, 395, 472, 475, 514, 520, 567, 572, 598, 602, 605, 624, 629, 638, 765, 772, 815, 834, 848, 862, 924, 956, 964, 986, 997, 1032, 1100, 1102, 1127, 1205], "ζ = 1": [190, 193, 199, 220, 237, 261, 265, 279, 292, 310, 341, 388, 403, 419, 429, 469, 471, 515, 530, 563, 586, 614, 623, 660, 667, 701, 710, 746, 755, 814, 869, 877, 907, 970, 975, 978, 1010, 1072, 1078, 1113, 1141, 1149]}, "(0, 0, ζ)": {"ζ = 0": [0, 0, 0, 243, 246, 285, 294, 298, 314, 343, 375, 382, 408, 418, 424, 458, 462, 488, 516, 573, 602, 602, 630, 653, 653, 712, 715, 750, 775, 808, 863, 874, 925, 935, 967, 977, 985, 1088, 1101, 1107, 1130, 1195], "ζ = 1/4*": [115, 121, 188, 237, 246, 264, 296, 303, 338, 340, 343, 366, 396, 437, 443, 453, 465, 506, 510, 581, 581, 608, 619, 637, 675, 692, 717, 757, 766, 773, 847, 862, 902, 908, 957, 967, 1025, 1111, 1112, 1130, 1149, 1200], "ζ = 1/2": [200, 200, 216, 216, 264, 264, 289, 289, 338, 338, 345, 345, 403, 403, 456, 456, 496, 496, 579, 579, 596, 596, 612, 612, 657, 657, 721, 721, 764, 764, 849, 849, 895, 895, 950, 950, 1080, 1080, 1135, 1135, 1194, 1194]}}, "density_of_states": {"bin_width_cm-1": 100, "percent_of_modes": [0, 4, 15, 11, 10, 9, 13, 8, 8, 7, 5, 9, 0]}, "mean_frequency_cm-1": 619, "mean_frequency_by_element_cm-1": {"V": 272, "B": 839, "O": 597}, "debye_temperature_of_the_mean_frequency_K": 1188, "widest_gap_cm-1": 0, "zero_point_energy_meV_per_atom": 115.2, "vibrational_free_energy_meV_per_atom": {"50 K": 115, "100 K": 115, "200 K": 112, "298 K": 105, "600 K": 57, "1000 K": -56}, "vibrational_entropy_J_per_K_mol_atoms": {"50 K": 0.1, "100 K": 1.1, "200 K": 4.8, "298 K": 9.2, "600 K": 21.1, "1000 K": 32.3}, "isochoric_heat_capacity_J_per_K_mol_atoms": {"50 K": 0.4, "100 K": 2.8, "200 K": 8.6, "298 K": 13.2, "600 K": 20.4, "1000 K": 23.1}, "isochoric_specific_heat_at_298_K_J_per_g_K": 0.679, "mean_on_site_force_constant_N_per_m": {"V": 250, "B": 500, "O": 394}, "rms_displacement_along_one_axis_at_298_K_Å": {"V": 0.054, "B": 0.058, "O": 0.059}, "rms_displacement_along_one_axis_at_0_K_Å": {"V": 0.037, "B": 0.048, "O": 0.047}, "rms_displacement_by_axis_at_298_K_Å": {"V": {"a": 0.052, "b": 0.056, "c": 0.054}, "B": {"a": 0.061, "b": 0.058, "c": 0.055}, "O": {"a": 0.062, "b": 0.059, "c": 0.057}}}, "ground_state": {"method": "r²SCAN+U", "program": "dft", "energy_above_hull_meV_per_atom": 0, "magnetic_order": "antiferromagnetic"}, "notes_on_the_results": {"notes": ["The zone's boundary is listed only where a wave doubles the cell. The softest mode there has 57% of its kinetic energy on O, 26% on V and 16% on B. O moves furthest.", "The spectrum has no gap wider than 6 cm⁻¹.", "The forces are those of its calculated antiferromagnetic order at 0 K."]}, "run_times": {"this_property": ["r²SCAN+U single point, 98 runs (spin-polarised): from 7 s (28 atoms, 48 k-points) to 21 s (56 atoms, 24 k-points) on 16 vCPUs (AMD EPYC), summing to 25 min.", "PBEsol+U single point (28 atoms, 40 k-points, spin-polarised): 13 s on 4 vCPUs (AMD EPYC).", "PBEsol+U single point (28 atoms, 192 k-points, spin-polarised): 12 s on 16 vCPUs (AMD EPYC).", "PBEsol+U relaxation (28 atoms, 40 k-points, spin-polarised, 6 steps): 12 s on 16 vCPUs (AMD EPYC).", "PBEsol+U single point with band energies, 2 runs (28 atoms, 192 k-points, spin-polarised): 13 s (bands at 32 k-points) and 27 s (bands at 98 k-points) on 16 vCPUs (AMD EPYC).", "PBEsol+U DFPT permittivity and Born charges with their ground state (28 atoms, 40 k-points, further k-points of its own for the field's response, spin-polarised): 25 s on 16 vCPUs (AMD EPYC).", "phonopy, phonon spectrum and thermal properties from given force constants (14 atoms): 15 s on 4 vCPUs (Intel Xeon).", "phonopy, phonon density of states from given force constants (14 atoms): 8 s on 4 vCPUs (Intel Xeon).", "phonopy, phonon dispersion from given force constants (14 atoms): 2 s on 4 vCPUs (Intel Xeon).", "Together these used 7.0 vCPU-hours."]}}